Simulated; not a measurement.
{"formula": "CaLa2Cu6", "space_group": "P6/mmm", "property": "relaxed structure and formation energy", "method": {"name": "r²SCAN", "program": "dft", "known_error": "On alloys and other crystals with few anions or none in our tests, it missed measured formation enthalpies by 0.05 eV per atom and volumes by 1.5% on average. Its competing phases and elements may have used any of our builds. Put on one zero, their energies agreed within 0.13 meV per atom in nine of ten, but about one magnetic run in fifty ended in another state."}, "notes": ["A learned potential took the relaxation's first steps, and DFT finished it. No distortion of lower symmetry was looked for, except any that an order of spins or orbitals brings, so the crystal may be unstable against one.", "The hull is built from a list of measured and predicted phases of these elements, in the same method. Most of those were relaxed by a learned potential and then loosely by DFT, which in a few left the potential's cell as it was.", "In our tests the cohesive energies of 22 transition metals missed by 0.4 eV per atom on average, and a compound carries its elements' errors in proportion.", "The states at the Fermi level are averaged over about 0.1 eV.", "The formation energy is relative to fcc Ca, double hcp La and fcc Cu.", "Our list of phases has no other structure of this formula, so none was compared."], "structure": {"cell": {"a": 7.365, "c": 3.885}, "sites": [["Ca", "1a", 0, 0, 0], ["La", "2c", "1/3", "2/3", 0], ["Cu", "6k", 0.3318, 0, 0.5]], "relaxed_in": "r²SCAN", "before_relaxation": {"source": "a calculated one from the Alexandria database", "space_group": "P6/mmm", "cell": {"a": 7.437, "c": 3.882}, "sites": [["Ca", "1a", 0, 0, 0], ["La", "2c", "1/3", "2/3", 0], ["Cu", "6k", 0.3322, 0, 0.5]]}}, "values": {"formation_energy_eV_per_atom": -0.148, "energy_above_hull_meV_per_atom": 19, "cohesive_energy_eV_per_atom": 3.85, "band_gap_eV": 0.0, "states_at_fermi_level_per_eV_per_atom": 0.6, "unenhanced_sommerfeld_coefficient_mJ_per_K2_per_mol_of_atoms": 1.4, "density_g_per_cm3": 6.36, "volume_Å3_per_atom": 20.28, "magnetic_order": "none", "dimensions_of_bonding": 3, "is_polar": false, "nearest_neighbours_Å": {"Cu–Cu": 2.44, "Ca–Cu": 3.12, "La–Cu": 3.14}, "neighbours": {"Ca": "12 Cu at 3.12 Å", "La": "12 Cu at 3.14 Å and 2 La at 3.89 Å", "Cu": "3 Cu (2 at 2.44 and 1 at 2.48 Å), 2 Ca at 3.12 Å and 4 La at 3.14 Å"}, "shortest_distances_of_other_pairs_Å": {"Ca–Ca": 3.89}, "lowest_mixture_of_other_formulas": [{"formula": "LaCu2", "space_group": "P6/mmm", "share_of_atoms": 0.667, "formation_energy_eV_per_atom": -0.195, "structure_is_from": "the Materials Project"}, {"formula": "CaCu5", "space_group": "P6/mmm", "share_of_atoms": 0.167, "formation_energy_eV_per_atom": -0.115, "structure_is_from": "the Materials Project"}, {"formula": "CaCu", "space_group": "P2_1/m", "share_of_atoms": 0.167, "formation_energy_eV_per_atom": -0.108, "structure_is_from": "the Materials Project"}], "energy_above_that_mixture_meV_per_atom": 19}, "notes_on_the_results": {"notes": ["The relaxed crystal is itself among the listed phases, one from Alexandria.", "No lower state came from starting with parallel or opposed spins."]}, "run_times": {"relaxation_and_ground_state": ["The learned potential PET-MAD, first guess at the structure, which DFT may not use (9 atoms): 20 s on 4 vCPUs (Intel Xeon).", "r²SCAN single point, 12 runs: from 6 s (9 atoms, 360 k-points, light settings) to 31 s (18 atoms, 5×5×5 k-mesh, spin-polarised, light settings) on 4 vCPUs, summing to 2.9 min.", "r²SCAN single point, 2 runs (18 atoms, spin-polarised, light settings): 25 s (180 k-points) and 25 s (162 k-points) on 16 vCPUs (AMD EPYC).", "r²SCAN relaxation, 2 runs (9 atoms): 16 s (250 k-points, 4 steps) and 31 s (637 k-points, 5 steps) on 4 vCPUs (Intel Xeon 6975P-C).", "r²SCAN single point with band energies (9 atoms, 270 k-points, bands at 128 k-points): 21 s on 4 vCPUs (Intel Xeon 6975P-C).", "Together these used 31 vCPU-minutes."]}}